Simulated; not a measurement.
{"formula": "NbFePt3", "space_group": "C2/c", "property": "magnetocrystalline anisotropy and orbital moments", "method": {"name": "r²SCAN with spin–orbit coupling, in the projected form, by second variation, summed by tetrahedra", "program": "dft", "known_error": "On 20 ferromagnetic metals in our tests, given their measured structures and orders, it had the measured easy direction for 16 and the anisotropy constant within a factor of two for 10, but another order can reverse its sign. r²SCAN has no unique form for spins that can tilt. On 60 random magnets with small cells, in the DFT code but with smearing, older PAW data and coarser k-meshes, the spin–orbit part in its multicollinear form, which we trust less, differed from the projected form's by a median of 21%, and had the other sign for 6. In the projected form, second variation came within 10% of self-consistent runs for 56 of the 58 of those that had both."}, "notes": ["The anisotropy field is 2K/M, the magnetic hardness is √(K/μ₀M²), and the bound on the energy product is for a coercivity as large as that field.", "The anisotropy is for 0 K, and includes the dipolar energy. We haven't tested the orbital moments against measurements.", "An element's sites are numbered as they come in the structure.", "The remaining notes are on the crystal's structure and ground state.", "r²SCAN puts the magnetic metals Cr, Fe and Co too low in energy beside many of their compounds, so one that has been made can seem unstable, most of all where that element is among its competing phases.", "r²SCAN can give a metal moments that are too large, or that the real one lacks, and can choose the wrong order."], "caution": "Some of these results are doubtful; see the notes after them.", "structure": {"cell": {"a": 4.781, "b": 14.087, "c": 4.771, "beta": 109.28}, "sites": [["Nb", "4e", 0, 0.1469, 0.25], ["Fe", "4e", 0, 0.3571, 0.25], ["Pt", "4e", 0, 0.5543, 0.25], ["Pt", "4e", 0, 0.7497, 0.25], ["Pt", "4e", 0, 0.9465, 0.25]], "relaxed_in": "r²SCAN", "starting_structure": "a calculated one from the Alexandria database"}, "values": {"anisotropy_constant_MJ_per_m3": 0.35, "anisotropy_energy_meV_per_magnetic_atom": 0.16, "easy_axis": "b", "hard_axis": "[4 0 −1]", "direction_is_clear_of_the_k_point_error": true, "anisotropy_field_T": 1.8, "magnetic_hardness_parameter": 1.35, "bound_on_the_energy_product_kJ_per_m3": 48, "spin_magnetisation_T": 0.49, "orbital_moments_μB": {"spins along b": {"Nb": 0.004, "Fe": 0.057, "Pt1": 0.013, "Pt2": 0.021, "Pt3": 0.025}, "spins along [0.54 0 1]": {"Nb": -0.026, "Fe": 0.054, "Pt1": 0.03, "Pt2": 0.021, "Pt3": 0.035}}}, "ground_state": {"method": "r²SCAN", "program": "dft", "energy_above_hull_meV_per_atom": 55, "magnetic_order": "ferromagnetic"}, "notes_on_the_results": {"notes": ["Spin–orbit coupling is added to the collinear state by second variation. In r²SCAN the spin moments within atomic spheres are Nb −0.20, Fe 3.18, Pt1 0.14, Pt2 0.10, Pt3 0.13 μB.", "The easiest direction is b. Spins along [0.54 0 1] cost 0.163 meV per magnetic atom more, and along [4 0 −1], the hardest, 1.484. The barrier between the first two is K = 0.345 MJ/m³, to within about 0.059 from the k-points and how they are summed.", "In meV per magnetic atom, the energy along [0.54 0 1] less that along b is made of +0.119 from spin–orbit coupling in second variation with smearing, +0.036 from removing the smearing and +0.009 from the dipolar fields between the atoms (without a sample's shape). Half the change in each element's spin–orbit energy is Nb +0.120, Fe +0.271, Pt −0.211. That splits what two elements cause together equally between them, and would add up to the first part if second order were exact. Here the shares add up to +0.180, which is far from it, so they are at best a rough guide to which element causes the anisotropy.", "Orbital moments are means over a site's atoms, projected on orthogonalised (Löwdin) atomic orbitals, in second variation, and positive where parallel to the atom's spin.", "The elements' parts nearly cancel, so second variation may be far off a self-consistent result.", "The dipolar part is summed over the spin density of the run without spin–orbit coupling. It leaves out each atom's field on itself, taking an atom to be all the points that lie nearest to it. With touching spheres as the atoms, it would be +0.010 meV per magnetic atom, in place of +0.009.", "In its projected form, r²SCAN sees the spin density only along the direction that is being tested, so a tilt of the spins away from that direction has no exchange field.", "The finest k-mesh has 8,640 points. The directions' energies are summed on it by tetrahedra, which have no smearing but converge more slowly with the k-mesh. The density, the spin and orbital moments and the elements' shares have a Gaussian smearing of 0.1 eV. The PAW data and the cutoff, of 627 eV, are the defaults of the DFT code."]}, "run_times": {"this_property": ["r²SCAN single point (10 atoms, 320 k-points, spin-polarised): 43 s on 8 vCPUs (Intel Xeon).", "NumPy and SciPy, dipolar sum over the spin density: 6 s on 8 vCPUs (Intel Xeon).", "r²SCAN single point with force-theorem magnetic anisotropy, continued from the converged state, 2 runs (10 atoms, 320 k-points, spin-polarised): 9.1 min (2,560-point k-mesh for the non-self-consistent bands) and 19 min (8,640-point k-mesh for the non-self-consistent bands) on 8 vCPUs (Intel Xeon).", "Together these used 3.8 vCPU-hours."]}}